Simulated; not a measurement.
{"formula": "InP", "space_group": "F-43m", "property": "the electronic and static permittivities, Born charges and optical vibrations at Γ", "method": {"name": "the dielectric response, starting from the crystal as relaxed in revPBE+D3", "program": "our DFT code", "run_in": "revPBE+D3", "as_run": ["Our DFT code calculated the response to a field and the vibrations at Γ by perturbation theory in revPBE+D3, for the relaxed crystal. The k-mesh may be coarse for the vibrations. It wasn't refined further, since a small error in their forces would change the static permittivity by under 4%."], "by_quantity": ["birefringence: revPBE+D3, of the electrons alone, at long wavelengths; in size", "refractive index: revPBE+D3, of the electrons alone, at long wavelengths"], "in_general": "Perturbation theory gives the electronic permittivity and, except in most magnets, the Born charges. Where it can't take the ground state's functional, another stands in. Harmonic vibrations give the ions' part. Against measurements, r²SCAN's electronic permittivity was typically 5% off (HSE06's 2%), at worst 31% high or 66% low, and the top frequency 3%. Across 120 crystals, r²SCAN's static permittivity was typically 4% off below 20, and 21% above. Our DFT code gives the electrons' response and force constants. A repeat uses VASP. Our own scripts take slopes where runs give only forces or Berry phases, impose symmetry and sum rules, find the modes, and apply Gonze and Lee's formulas.", "caveats": ["In our tests r²SCAN's ε∞ was 7% above measurement in GaAs, but 29% in Cu₂O, whose band edge has d states."]}, "notes": ["Our DFT code calculated the response to a field and the vibrations at Γ by perturbation theory in revPBE+D3, for the relaxed crystal. The k-mesh may be coarse for the vibrations. It wasn't refined further, since a small error in their forces would change the static permittivity by under 4%."], "caution": "Some of these results are doubtful; see the notes after them.", "structure": {"cell": {"a": 5.871}, "sites": [["In", "4a", 0, 0, 0], ["P", "4c", 0.25, 0.25, 0.25]], "relaxed_in": "revPBE+D3", "starting_structure": "a measured one from the Crystallography Open Database"}, "values": {"electronic_permittivity": 10.61, "static_permittivity": 13.4, "refractive_index": 3.258, "birefringence": 0, "lowest_optical_vibration_at_Γ_in_cm⁻¹": 302, "highest_vibration_at_Γ_without_the_longitudinal_shift_in_cm⁻¹": 302, "highest_vibration_at_Γ_with_the_longitudinal_shift_in_cm⁻¹": 340}, "notes_on_the_results": {"notes": ["Electronic permittivity ε∞, with the ions held: 10.61. Well below the gap and above the vibrations, the mean gives a refractive index of 3.258. In revPBE+D3, whose gaps are usually too narrow, the least direct gap is only 0.79 eV, so the index and the figures that follow from it may be too large. In our tests r²SCAN's ε∞ was 7% above measurement in GaAs, but 29% in Cu₂O, whose band edge has d states.", "Born charges in e, as means over directions: In +2.55, P −2.55.", "Static permittivity, with the ions free and the cell held: 13.4. The ions' part comes from the vibration at 302 cm⁻¹, whose kinetic energy is 79% P and 21% In.", "Optical vibrations at Γ, without the longitudinal shift, in cm⁻¹: 302* (×3). Those marked * are infrared-active. With the field that a long polar wave brings, the highest frequency in any direction is 340 cm⁻¹."], "on_the_method": {"caveats": ["In revPBE+D3, whose gaps are usually too narrow, the least direct gap is only 0.79 eV, so the index and the figures that follow from it may be too large."]}}, "run_times": {"this_calculation": ["Our DFT code, revPBE+D3 DFPT Γ-point phonons, permittivity and Born charges with their ground state (2 atoms, 9×9×9 k-mesh, 12×12×12 non-uniform k-mesh for the field's response in a reduced basis): 17 s on 4 vCPUs (Intel Xeon)."]}}